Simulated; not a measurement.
{"formula": "BiMoO4Br", "space_group": "C2/m", "property": "spin–orbit splittings at the band edges", "method": {"name": "r²SCAN with spin–orbit coupling", "program": "dft", "known_error": "In our tests on 11 semiconductors with no atom heavier than tellurium, r²SCAN's split-off energies were typically 5% under the measured ones (in Carrier and Wei, arXiv:cond-mat/0403409), while its gaps are usually too narrow, and its spin splittings have had only one test against measurement (Sakano et al., arXiv:1205.3005)."}, "notes": ["The bands, and so the gap, were made self-consistent with spin–orbit coupling, with no atom moved.", "The crystal has an inversion, which with time reversal keeps every level twofold, so no band's spins are split.", "Coordinates of k are in the reciprocal axes of the conventional cell.", "The remaining notes are on the crystal's structure and ground state.", "With spin–orbit coupling a gap in r²SCAN is usually too narrow, so it needn't be nearer the real one than the gap without."], "values": {"r²SCAN_gap_without_the_coupling_eV": 3.0, "r²SCAN_gap_with_the_coupling_eV": 2.53, "valence_top_at": "zone-boundary point k = (1, 0, 0)", "conduction_bottom_at": "zone-boundary point k = (1, 0, 0)", "valence_spin_splitting_meV": 0, "valence_spin_splitting_coefficient_α_eV_Å": 0, "conduction_spin_splitting_meV": 0, "conduction_spin_splitting_coefficient_α_eV_Å": 0}, "structure": {"cell": {"a": 10.688, "b": 7.427, "c": 7.182, "beta": 107.84}, "sites": [["Bi", "4i", 0.221, 0, 0.1466], ["Mo", "4i", 0.3649, 0, 0.7323], ["O", "4i", 0.307, 0, 0.4733], ["O", "4i", 0.4639, 0, 0.1924], ["O", "8j", 0.197, 0.3102, 0.1729], ["Br", "4i", 0.0085, 0, 0.7496]], "relaxed_in": "r²SCAN", "starting_structure": "a calculated one from the Alexandria database"}, "ground_state": {"method": "r²SCAN", "program": "dft", "energy_above_hull_meV_per_atom": 12, "magnetic_order": "none"}, "notes_on_the_results": {"notes": ["Without the coupling, the conduction edge at the zone-boundary point k = (1, 0, 0) has three levels within 790 meV. With it, the second pair of levels there lies 814 meV higher than the first, and the third 1.06 eV higher. The closest fit to one threefold level has a split-off energy of 605 meV. That doesn't count as a value, since levels so far apart may be unrelated, and fit by chance.", "Without the coupling, the valence edge isn't a threefold level that lies clear of the other bands, so it gets no split-off energy.", "The remaining notes are on the crystal's structure and ground state.", "Without spin–orbit coupling, a wide gap in r²SCAN of an oxide of Bi is typically within about 10% of the measured edge of absorption."]}, "run_times": {"this_property": ["r²SCAN+SOC single point with band energies (14 atoms, 45 k-points, with a search for the band edges over many further k-points): 15 s on 16 vCPUs (Intel Xeon)."]}}